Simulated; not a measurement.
{"formula": "Gd2Fe17C3", "space_group": "R-3m", "property": "Mössbauer parameters", "of": {"nucleus": "155Gd"}, "method": {"name": "r²SCAN", "program": "dft", "known_error": "In our tests its isomer shifts missed 17 measured ones by 0.02 mm/s on average, of a range of 0.7."}, "notes": ["The parameters are for atoms at rest. Velocities are for the γ ray of 86.5 keV. The coupling is eQVzz, for the ground level's tabulated quadrupole moment Q of +1270 mb (Stone, IAEA, INDC(NDS)-0833, 2021).", "The isomer shift is against a source in SmPd₃, from the density at the nucleus by a straight line that is fitted to the measured shifts of 17 sites. Thirteen of those sites are in closely related silicides, and none is in an oxide. In our tests on three metals, Vzz was 0.4 to 1.6 times the measured one.", "Spin–orbit coupling is left out, which can move the gradients at and beside Gd. In our tests it moved some heavy elements' by next to nothing, and Bi's in Bi₂Se₃ by over half.", "The gradients are those of the magnetic state, whose order, uneven filling of the orbitals or slight distortion can give a site a gradient or an asymmetry that the structure's symmetry forbids.", "The remaining notes are on the crystal's structure and ground state.", "r²SCAN puts the magnetic metals Cr, Fe and Co too low in energy beside many of their compounds, so one that has been made can seem unstable, most of all where that element is among its competing phases.", "r²SCAN can give a metal moments that are too large, or that the real one lacks, and can choose the wrong order."], "structure": {"cell": {"a": 8.737, "c": 12.545}, "sites": [["Gd", "6c", 0, 0, 0.3415], ["Fe", "6c", 0, 0, 0.0958], ["Fe", "9d", 0.5, 0, 0.5], ["Fe", "18f", 0.2835, 0, 0], ["Fe", "18h", 0.1623, 0.8377, 0.1795], ["C", "9e", 0.5, 0, 0]], "relaxed_in": "r²SCAN", "starting_structure": "a calculated one from the Materials Project"}, "values": {"sites": {"Gd": {"isomer_shift_mm_per_s": 0.39, "quadrupole_coupling_mm_per_s": 6.7, "Vzz_1e21_V_per_m2": 15.2, "asymmetry": 0, "Vzz_axis": "along c"}}}, "ground_state": {"method": "r²SCAN", "program": "dft", "energy_above_hull_meV_per_atom": 37, "magnetic_order": "ferrimagnetic"}, "notes_on_the_results": {"notes": ["No hyperfine field is given, since in our tests at Eu and Gd its contact part was 3 to 8 times the whole measured field."]}, "run_times": {"this_property": ["r²SCAN single point with electric field gradients, 2 runs (22 atoms, spin-polarised): 1.7 min (400 k-points) and 2.5 min (864 k-points) on 16 vCPUs (AMD EPYC)."]}}